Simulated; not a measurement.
{"subject": "A step of wet etching: the Ga–O bond of Ga(OH)₂(H₂O)–OSi(OH)₃, attacked in water by HF, with 3 further water molecules", "context": "The cluster is a free molecule that stands for one site of a silicate of Ga, with no lattice to hold it. A metal starts with at most four neighbours here, fewer than it has in many solids, and so may react far more easily than its film. Its levels include its uptake of water, which is taken to be fast, so they aren't like for like with a nonmetal's. It can take up only the case's own few waters, which it shares with any second metal, so it may still have too few. The etchant is met in dilute HF. Clusters and etchants are crossed systematically, so this needn't be a workable etch, and one step's rate isn't a film's etch rate.", "cluster_smiles": "O[Si](O)(O)[O:2][Ga:1]([OH])([OH])<-[OH2]", "etchant_smiles": "[FH:3]", "numbered_atoms": "1 is the centre, 2 leaves it, and 3 or an atom like it attacks. Protons on N, O, S and halogens are free to move, so the names are of the starting forms.", "total_charge": 0, "method": {"search": "A learned potential (OrbMol-v2), with a correction for the solvent that we fitted to DFT, searched at random for the complexes, intermediates and saddles, with protons passing directly or by way of the other molecules. It kept only paths on which the named etchant breaks the named bond, though a water may bind the centre too, and which leave the cluster's other bonds whole. So an attack by another of the molecules, on another bond or on a capping group may be faster. It also left out structures with a further bridge to a metal, which can be much lower. Most of that search ran on a quicker network that we taught to copy the potential, which then refined the lowest. A second search tried more of the waters on each metal, and other ways of sharing them and their protons, at the minima and saddles of the likelier paths, and a third did so again at those that then seemed to decide the barrier. DFT converged those that seemed clearly lower, and ωB97M-V chose among them. B3LYP-D4 binds each of a metal's ligands about 10 kJ/mol more weakly than ωB97M-V. That, and its liking for H₃O⁺, were then allowed for in choosing those forms, the paths and the side wells. All structures are closed shells, so no path by way of radicals, or of the solid's own electrons and holes, was searched.", "structures_and_vibrations": "B3LYP-D4 in PySCF, in a C-PCM continuum of water with SMD's radii (but at least 2 Å for metals), then converged the lowest candidates, followed each saddle downhill to both its ends by relaxations in short steps, and gave the vibrations, by differences of its forces. Its basis is def2-SVP on H to F, and def2-TZVP on heavier atoms without the main groups' f functions, with diffuse functions on N, chalcogens and halogens. Every structure, vibration and energy here is from DFT or beyond. ", "energies": "Final energies are single points by PySCF, in the def2-TZVPD basis with density fitting, in SMD's continuum of water at 25 °C, with SMD18's radii for Br and I and at least 2 Å for each metal. Elements past Kr have def2's scalar-relativistic core potentials, and there is no other relativity, no spin–orbit coupling and no counterpoise correction. The second continuum is C-PCM, with 1.2 times the van der Waals radii (1.32 Å for H, and at least 2.4 Å for metals) and no surface tensions. The values in a vacuum are on the same structures. There most ions with two or more negative charges don't bind their last electrons, which only the basis holds in. CCSD(T) is a composite estimate of its basis limit in a vacuum, with ωB97M-V's solvation energy added: Hartree–Fock in quadruple zeta, MP2's correlation extrapolated from triple and quadruple zeta (both by PySCF), and Psi4's DLPNO-CCSD(T) less its local MP2 in triple zeta, with its normal cut-offs, but for a tight one on pairs and looser ones on triples. The bases are jun-cc-pV(n+d)Z for H, B to F and Al to Cl, cc-pwCVnZ for the d block, and aug-cc-pwCVnZ less its highest diffuse shell for the heavier p block, with core potentials from Cu on. The d block's outer cores and the heavier p block's d shells are correlated, and other cores are frozen. On 14 small reactions of ours, the local approximation was 0.014 eV (0.6% of their mean size) from canonical CCSD(T) on average, and at most 0.04 eV (3%), and bound every complex a little too weakly.", "charges_and_bond_orders": "Charges, Wiberg's bond orders (both in intrinsic atomic orbitals) and frontier levels are ωB97M-V's in SMD. Atoms are numbered by their lines in that point's own structure, and angles are in degrees.", "free_energies": "A free energy adds to each method's energy the zero-point and thermal terms of a rigid rotor and harmonic oscillator, with Grimme's free-rotor entropy for soft modes, at 1 mol/L. Each state is the lowest arrangement that was found for it, with no symmetry number or entropy of conformers, so values are for one bond. Changes of conformer and of hydrogen bonds, the moves of protons away from an intermediate's centre or within the reactants' and products' complexes, and a metal's uptake of water are all taken to be fast.", "barriers_and_rates": "The barrier is the largest rise in free energy along the path, from the separate reactants, their complex, or any intermediate that is reached before that rise's top. B3LYP-D4, with estimated thermal terms, judges which minima off the path are so reached. But where such a minimum seemed deep enough to raise the barrier, and its way in lay within about 30 kJ/mol of that top, ωB97M-V at 25 °C settles it for all methods. Every method's barrier is along the path that is lowest by ωB97M-V, which needn't be its own lowest. Rates are Eyring's, with no tunnelling or recrossing. The continuum is that of pure water at 25 °C at every temperature, which is a rough stand-in for a hot or concentrated bath, and its own entropy is counted in the energy. Bringing molecules together costs a gas's entropy here, so a barrier from the separate reactants probably grows too fast with temperature, by roughly 15 kJ/mol in 100 K, and these rates give no reliable activation energy."}, "known_errors": "These calculations missed their check against measurements, in every method. On 31 measured rates of molecules in water, ωB97M-V's barriers are 13 kJ/mol (17%) off on average, which is over a hundredfold in rate. It orders 49 of 53 clearly different pairs of molecules' rates rightly, but its differences are about as far off as the measured ones are large. Against 19 etch rates of Si, Ge and their compounds, each taken as one site's barrier, it's 27 kJ/mol (30%) off, and orders only 16 of 21 clear pairs rightly, so it doesn't predict selectivities. Its 22 activation energies are 30 kJ/mol (51%) too low on average. No molecule tested an oxidation, fluoride's attack on Si, or any bond of Si or Ge but Si–O, and nothing tested HfO₂, ZrO₂, a low-k film or any III–V compound but AlN. For metals, ωB97M-V's barriers are 15 kJ/mol (29%) too low on average for eight exchanges on dissolved Al and Ga. Against nine etch rates of metals' oxides they are 44 (54%) too low, and order only 8 of 14 clear pairs rightly. In our own tests, three new searches in place of the one, with an earlier and less thorough way of following them up, moved 102 barriers by 4 kJ/mol (6%) on average, 13 of them by over 10, and by at most 26. Converging and vibrating the structures again in a triple-zeta basis on every atom moved 21 smaller cases' barriers by 1.2 kJ/mol (1.4%) on average, and by at most 4. The forces leave out the grid's response. Adding it, on a finer grid, moved 34 structures' free energies by 0.3 kJ/mol on average (0.4% of a typical barrier), and by at most 3.", "separate_reactants": {"about": "The zero of every level is the cluster alone at 1 mol/L, and the etchant together with its waters at 1 mol/L, each in the continuum. Its metal has taken up no more water there, so the other levels include any that it then binds.", "cluster": {"centre": "Ga6", "centre's_charge": 1.41, "centre's_neighbours": [{"atoms": "Ga6–O5", "group": "O(Si), which leaves", "length_ang": 1.839, "bond_order": 0.61, "charge": -1.03, "hydrogen_bonds_accepted": 0}, {"atoms": "Ga6–O7", "group": "OH", "length_ang": 1.827, "bond_order": 0.72, "charge": -0.93, "hydrogen_bonds_accepted": 0, "angle_from_the_leaving_atom": 117}, {"atoms": "Ga6–O8", "group": "OH", "length_ang": 1.824, "bond_order": 0.72, "charge": -0.93, "hydrogen_bonds_accepted": 0, "angle_from_the_leaving_atom": 110}, {"atoms": "Ga6–O9", "group": "OH₂", "length_ang": 2.008, "bond_order": 0.38, "charge": -0.69, "hydrogen_bonds_accepted": 0, "angle_from_the_leaving_atom": 99}], "highest_filled_eV": -11.0, "lowest_empty_eV": 0.36}, "etchant_with_its_waters": {"molecules": "HF + 3 H₂O", "highest_filled_eV": -11.694}}, "mechanism": "binding first: the metal takes a new group, beside its waters or in place of one, and the bond breaks afterwards", "lowest_path_found": [{"point": "the reactants' complex", "molecules": "GaSiH₇O₇ + HF + 3 H₂O", "free_energy_at_25_C_kJ_per_mol": {"ωB97M-V": -11.9, "PBE0-D3(BJ)": -19.1, "r²SCAN-D4": -21.6, "LC-ωPBE-D3(BJ)": -11.6, "ωB97M-V in C-PCM": -10.0}, "energy_without_thermal_terms_by_ωB97M-V_kJ_per_mol": -80.2, "centre": "Ga6", "centre's_charge": 1.41, "centre's_neighbours": [{"atoms": "Ga6–O5", "group": "O(Si), which leaves", "length_ang": 1.822, "bond_order": 0.66, "charge": -1.02, "hydrogen_bonds_accepted": 0}, {"atoms": "Ga6–O7", "group": "OH", "length_ang": 1.834, "bond_order": 0.69, "charge": -0.88, "hydrogen_bonds_accepted": 1, "angle_from_the_leaving_atom": 111}, {"atoms": "Ga6–O8", "group": "OH", "length_ang": 1.864, "bond_order": 0.6, "charge": -0.81, "hydrogen_bonds_accepted": 1, "angle_from_the_leaving_atom": 106}, {"atoms": "Ga6–O9", "group": "OH₂", "length_ang": 1.944, "bond_order": 0.45, "charge": -0.72, "hydrogen_bonds_accepted": 0, "angle_from_the_leaving_atom": 108}]}, {"point": "saddle 1", "what": "Between the two ends of its descents, Ga6–F10 forms.", "unstable_mode_per_cm": "96i", "that_mode_mostly_changes": ["Ga6–F10"], "free_energy_at_25_C_kJ_per_mol": {"ωB97M-V": 14.0, "PBE0-D3(BJ)": 9.6, "r²SCAN-D4": 2.1, "LC-ωPBE-D3(BJ)": 15.5, "ωB97M-V in C-PCM": 18.1}, "energy_without_thermal_terms_by_ωB97M-V_kJ_per_mol": -61.5, "centre": "Ga6", "centre's_charge": 1.39, "centre's_neighbours": [{"atoms": "Ga6–O5", "group": "O(Si), which leaves", "length_ang": 1.82, "bond_order": 0.65, "charge": -1.02, "hydrogen_bonds_accepted": 0}, {"atoms": "Ga6–O7", "group": "OH₂", "length_ang": 1.955, "bond_order": 0.44, "charge": -0.7, "hydrogen_bonds_accepted": 0, "angle_from_the_leaving_atom": 98}, {"atoms": "Ga6–O8", "group": "OH", "length_ang": 1.813, "bond_order": 0.76, "charge": -0.93, "hydrogen_bonds_accepted": 0, "angle_from_the_leaving_atom": 127}, {"atoms": "Ga6–O9", "group": "OH₂", "length_ang": 1.93, "bond_order": 0.47, "charge": -0.72, "hydrogen_bonds_accepted": 0, "angle_from_the_leaving_atom": 110}, {"atoms": "Ga6–F10", "group": "F", "length_ang": 2.75, "bond_order": 0.11, "charge": -0.68, "hydrogen_bonds_accepted": 3, "angle_from_the_leaving_atom": 86}]}, {"point": "intermediate 1", "what": "an intermediate with the bond whole, and a new group other than water on the metal", "molecules": "GaSiH₆O₆F + 4 H₂O", "free_energy_at_25_C_kJ_per_mol": {"ωB97M-V": -29.1, "PBE0-D3(BJ)": -35.5, "r²SCAN-D4": -37.7, "LC-ωPBE-D3(BJ)": -27.6, "ωB97M-V in C-PCM": -32.7}, "energy_without_thermal_terms_by_ωB97M-V_kJ_per_mol": -102.4, "centre": "Ga6", "centre's_charge": 1.44, "centre's_neighbours": [{"atoms": "Ga6–O5", "group": "O(Si), which leaves", "length_ang": 1.821, "bond_order": 0.65, "charge": -1.02, "hydrogen_bonds_accepted": 0}, {"atoms": "Ga6–O7", "group": "OH₂", "length_ang": 1.934, "bond_order": 0.46, "charge": -0.72, "hydrogen_bonds_accepted": 0, "angle_from_the_leaving_atom": 109}, {"atoms": "Ga6–O9", "group": "OH", "length_ang": 1.836, "bond_order": 0.67, "charge": -0.89, "hydrogen_bonds_accepted": 1, "angle_from_the_leaving_atom": 111}, {"atoms": "Ga6–F10", "group": "F", "length_ang": 1.812, "bond_order": 0.59, "charge": -0.63, "hydrogen_bonds_accepted": 0, "angle_from_the_leaving_atom": 110}]}, {"point": "saddle 2", "what": "Between the two ends of its descents, H25 moves from O12 to O5.", "unstable_mode_per_cm": "529i", "that_mode_mostly_changes": ["O5–H25", "O12–H25"], "free_energy_at_25_C_kJ_per_mol": {"ωB97M-V": -2.7, "PBE0-D3(BJ)": -4.0, "r²SCAN-D4": -19.0, "LC-ωPBE-D3(BJ)": 0.4, "ωB97M-V in C-PCM": 5.4}, "energy_without_thermal_terms_by_ωB97M-V_kJ_per_mol": -68.5, "centre": "Ga6", "centre's_charge": 1.36, "centre's_neighbours": [{"atoms": "Ga6–O5", "group": "OH(Si), which leaves", "length_ang": 1.942, "bond_order": 0.45, "charge": -0.92, "hydrogen_bonds_accepted": 0}, {"atoms": "Ga6–O7", "group": "OH", "length_ang": 1.853, "bond_order": 0.65, "charge": -0.88, "hydrogen_bonds_accepted": 1, "angle_from_the_leaving_atom": 115}, {"atoms": "Ga6–O8", "group": "OH", "length_ang": 1.859, "bond_order": 0.64, "charge": -0.89, "hydrogen_bonds_accepted": 1, "angle_from_the_leaving_atom": 113}, {"atoms": "Ga6–F10", "group": "F", "length_ang": 1.92, "bond_order": 0.45, "charge": -0.64, "hydrogen_bonds_accepted": 1, "angle_from_the_leaving_atom": 92}, {"atoms": "Ga6–O13", "group": "OH₂", "length_ang": 2.156, "bond_order": 0.29, "charge": -0.68, "hydrogen_bonds_accepted": 0, "angle_from_the_leaving_atom": 87}], "other_changing_bonds": [{"atoms": "O5–H25", "length_ang": 1.206, "bond_order": 0.41}, {"atoms": "O12–H25", "length_ang": 1.207, "bond_order": 0.42}]}, {"point": "intermediate 2", "what": "an intermediate with the bond whole, and a new group other than water on the metal", "molecules": "GaSiH₈O₇F + 3 H₂O", "free_energy_at_25_C_kJ_per_mol": {"ωB97M-V": -14.0, "PBE0-D3(BJ)": -12.8, "r²SCAN-D4": -23.2, "LC-ωPBE-D3(BJ)": -8.7, "ωB97M-V in C-PCM": -20.0}, "energy_without_thermal_terms_by_ωB97M-V_kJ_per_mol": -78.7, "centre": "Ga6", "centre's_charge": 1.39, "centre's_neighbours": [{"atoms": "Ga6–O5", "group": "OH(Si), which leaves", "length_ang": 2.064, "bond_order": 0.35, "charge": -0.85, "hydrogen_bonds_accepted": 0}, {"atoms": "Ga6–O7", "group": "OH", "length_ang": 1.854, "bond_order": 0.64, "charge": -0.88, "hydrogen_bonds_accepted": 1, "angle_from_the_leaving_atom": 90}, {"atoms": "Ga6–O8", "group": "OH", "length_ang": 1.861, "bond_order": 0.6, "charge": -0.84, "hydrogen_bonds_accepted": 2, "angle_from_the_leaving_atom": 91}, {"atoms": "Ga6–O9", "group": "OH₂", "length_ang": 2.151, "bond_order": 0.31, "charge": -0.68, "hydrogen_bonds_accepted": 0, "angle_from_the_leaving_atom": 177}, {"atoms": "Ga6–F10", "group": "F", "length_ang": 1.825, "bond_order": 0.56, "charge": -0.64, "hydrogen_bonds_accepted": 0, "angle_from_the_leaving_atom": 90}], "imaginary_modes_counted_as_real_per_cm": ["42i"]}, {"point": "saddle 3", "what": "Between the two ends of its descents, Ga6–O5 breaks.", "unstable_mode_per_cm": "67i", "that_mode_mostly_changes": ["O5–Ga6"], "free_energy_at_25_C_kJ_per_mol": {"ωB97M-V": 0.8, "PBE0-D3(BJ)": 0.9, "r²SCAN-D4": -7.0, "LC-ωPBE-D3(BJ)": 6.2, "ωB97M-V in C-PCM": -5.1}, "energy_without_thermal_terms_by_ωB97M-V_kJ_per_mol": -70.1, "centre": "Ga6", "centre's_charge": 1.41, "centre's_neighbours": [{"atoms": "Ga6–O5", "group": "OH(Si), which leaves", "length_ang": 2.561, "bond_order": 0.15, "charge": -0.88, "hydrogen_bonds_accepted": 0}, {"atoms": "Ga6–O7", "group": "OH", "length_ang": 1.854, "bond_order": 0.62, "charge": -0.84, "hydrogen_bonds_accepted": 2, "angle_from_the_leaving_atom": 80}, {"atoms": "Ga6–O8", "group": "OH₂", "length_ang": 1.949, "bond_order": 0.44, "charge": -0.7, "hydrogen_bonds_accepted": 0, "angle_from_the_leaving_atom": 75}, {"atoms": "Ga6–O9", "group": "OH", "length_ang": 1.837, "bond_order": 0.67, "charge": -0.87, "hydrogen_bonds_accepted": 1, "angle_from_the_leaving_atom": 81}, {"atoms": "Ga6–F10", "group": "F", "length_ang": 1.843, "bond_order": 0.55, "charge": -0.65, "hydrogen_bonds_accepted": 0, "angle_from_the_leaving_atom": 171}]}, {"point": "the products' complex", "molecules": "GaH₆O₄F + SiH₄O₄ + 2 H₂O", "free_energy_at_25_C_kJ_per_mol": {"ωB97M-V": -18.7, "PBE0-D3(BJ)": -18.4, "r²SCAN-D4": -28.5, "LC-ωPBE-D3(BJ)": -14.0, "ωB97M-V in C-PCM": -25.4}, "energy_without_thermal_terms_by_ωB97M-V_kJ_per_mol": -90.2, "centre": "Ga6", "centre's_charge": 1.38, "centre's_neighbours": [{"atoms": "Ga6–O5", "group": "OH(Si), which leaves", "length_ang": 4.673, "bond_order": 0, "charge": -0.89, "hydrogen_bonds_accepted": 1}, {"atoms": "Ga6–O7", "group": "OH", "length_ang": 1.864, "bond_order": 0.61, "charge": -0.88, "hydrogen_bonds_accepted": 1}, {"atoms": "Ga6–O8", "group": "OH₂", "length_ang": 2.07, "bond_order": 0.35, "charge": -0.71, "hydrogen_bonds_accepted": 0}, {"atoms": "Ga6–O9", "group": "OH", "length_ang": 1.866, "bond_order": 0.6, "charge": -0.88, "hydrogen_bonds_accepted": 1}, {"atoms": "Ga6–F10", "group": "F", "length_ang": 1.832, "bond_order": 0.56, "charge": -0.65, "hydrogen_bonds_accepted": 0}, {"atoms": "Ga6–O12", "group": "OH₂", "length_ang": 2.083, "bond_order": 0.35, "charge": -0.71, "hydrogen_bonds_accepted": 0}]}], "barrier": {"at_25_C_kJ_per_mol": {"ωB97M-V": 29.9, "PBE0-D3(BJ)": 36.4, "r²SCAN-D4": 30.8, "LC-ωPBE-D3(BJ)": 33.8, "ωB97M-V in C-PCM": 38.1}, "range_over_the_methods_kJ_per_mol": 8.2, "that_range_as_percent_of_ωB97M-V's_barrier": 27, "by_ωB97M-V_it_runs": "from intermediate 1 to saddle 3", "its_parts_by_ωB97M-V_kJ_per_mol": {"energy_in_a_vacuum": 29.6, "the_continuum": 2.8, "zero_point_energy": -2.8, "thermal_enthalpy": -1.2, "minus_T_times_entropy": 1.5}, "the_same_rise_by_the_structures'_B3LYP-D4_kJ_per_mol": 39.5}, "rates": [{"celsius": 25, "barrier_by_ωB97M-V_kJ_per_mol": 29.9, "log10_of_the_rate_per_second_with_1_mol_per_L_of_etchant": {"ωB97M-V": 7.6, "PBE0-D3(BJ)": 6.4, "r²SCAN-D4": 7.4, "LC-ωPBE-D3(BJ)": 6.9, "ωB97M-V in C-PCM": 6.1}}, {"celsius": 80, "barrier_by_ωB97M-V_kJ_per_mol": 30.3, "log10_of_the_rate_per_second_with_1_mol_per_L_of_etchant": {"ωB97M-V": 8.4, "PBE0-D3(BJ)": 7.4, "r²SCAN-D4": 8.3, "LC-ωPBE-D3(BJ)": 7.8, "ωB97M-V in C-PCM": 7.1}}], "net_reaction": {"about": "That bond's reaction with the neutral reagent, between separate molecules in the continuum with no explicit water, each at 1 mol/L but for water, which is pure. Against eight measured equilibria, ωB97M-V's net reactions are 28 kJ/mol (109%) too favourable for the four in which HF replaces a borate's OH, and 6 (47%) off on average for the rest. Against the NBS tables (Wagman et al., J. Phys. Chem. Ref. Data 11, Suppl. 2, 1982), ωB97M-V in SMD hydrates a lone HF 14 kJ/mol (43%) too weakly, and a water 4 kJ/mol (16%) too strongly, which by itself makes the side with HF too high.", "smiles": "F + O[Si](O)(O)[O][Ga]([OH])([OH])<-[OH2] >> O[Si](O)(O)O + [OH][Ga]([OH])(<-[OH2])[F]", "free_energy_at_25_C_kJ_per_mol": {"ωB97M-V": -30.7, "PBE0-D3(BJ)": -27.7, "r²SCAN-D4": -30.7, "LC-ωPBE-D3(BJ)": -29.7, "CCSD(T)": -27.5, "ωB97M-V in C-PCM": -22.4}, "energy_without_thermal_terms_by_ωB97M-V_kJ_per_mol": -13.9}, "other_saddles_or_held_points": {"about": "These are the structures' own B3LYP-D4 energies, with no thermal terms, above the reactants' complex. None is on the paths above.", "list": [{"between": ["the reactants' complex", "an intermediate with the bond whole, and a new group other than water on the metal"], "is_a_saddle": true, "energy_kJ_per_mol": 34.3, "changing_bonds_ang": ["Ga–F 3.01", "O–H 0.97"]}, {"between": ["the reactants' complex", "intermediate 2"], "is_a_saddle": true, "energy_kJ_per_mol": 55.4, "changing_bonds_ang": ["Ga–F 2.29", "F–H 1.10", "O–H 1.25"]}]}, "starts_in_the_search": 11155, "series": ["M(OH)₂(H₂O)–OSi(OH)₃, in which what changes is the element M", "Ga(OH)₂(H₂O)–OSi(OH)₃ with each etchant"], "structures_ang": {"the separate cluster": ["O 2.175 2.097 0.348", "Si 1.292 0.785 0.771", "O 1.664 0.654 2.360", "O 1.770 -0.565 -0.073", "O -0.274 0.920 0.463", "Ga -1.566 0.011 -0.479", "O -2.852 -0.854 0.489", "O -2.176 1.030 -1.864", "O -0.407 -1.412 -1.295", "H 2.099 2.431 -0.558", "H 1.258 -0.062 2.871", "H 2.695 -0.855 -0.067", "H -2.488 -1.242 1.300", "H -3.017 0.698 -2.213", "H 0.519 -1.312 -0.933", "H -0.692 -2.325 -1.120"], "the reactants' complex": ["O 3.706 0.076 -0.706", "Si 2.218 0.055 0.002", "O 2.380 1.139 1.217", "O 1.947 -1.449 0.609", "O 1.060 0.466 -1.044", "Ga -0.752 0.660 -1.050", "O -1.220 2.364 -0.562", "O -1.345 -0.022 -2.680", "O -1.501 -0.562 0.263", "F -0.677 -2.288 -3.025", "O -0.960 0.210 2.677", "O -0.251 -2.799 -0.395", "O 0.103 2.545 1.782", "H 3.925 -0.658 -1.299", "H 1.588 1.682 1.453", "H 1.198 -1.971 0.241", "H -2.179 2.497 -0.517", "H -2.298 0.085 -2.826", "H -1.129 -1.482 0.130", "H -0.600 1.117 2.508", "H -0.991 -1.294 -2.899", "H -1.325 -0.293 1.230", "H -1.744 0.338 3.232", "H -0.365 -2.775 -1.373", "H -0.488 -3.695 -0.110", "H -0.424 2.634 0.942", "H 0.122 3.419 2.200"], "saddle 1": ["O -0.524 -1.514 -1.917", "Si 1.055 -1.386 -1.429", "O 1.472 -2.560 -0.378", "O 1.926 -1.563 -2.812", "O 1.210 0.081 -0.786", "Ga 0.882 0.898 0.806", "O 0.669 2.725 0.145", "O 2.046 1.092 2.183", "O -0.945 0.574 1.337", "F 1.433 -1.551 1.930", "O -2.240 0.338 -0.936", "O -0.956 -1.562 2.773", "O -1.196 2.778 -1.608", "H -0.838 -2.350 -2.292", "H 1.478 -2.246 0.585", "H 2.886 -1.667 -2.732", "H 0.496 3.403 0.820", "H 2.185 0.177 2.493", "H -1.064 -0.242 1.939", "H -1.547 0.464 0.538", "H -0.850 2.756 -2.514", "H -1.728 -0.393 -1.366", "H -3.178 0.104 -1.006", "H 0.020 -1.664 2.543", "H -0.990 -1.400 3.728", "H -1.638 1.903 -1.470", "H -0.062 2.807 -0.574"], "intermediate 1": ["O 2.622 0.810 -2.518", "Si 1.383 0.558 -1.468", "O 0.232 1.695 -1.726", "O 0.812 -0.928 -1.885", "O 1.926 0.582 0.051", "Ga 1.281 0.324 1.735", "O 0.005 -1.128 1.692", "O 0.912 -2.896 0.019", "O 0.451 1.837 2.364", "F 2.596 -0.313 2.807", "O -1.343 2.266 0.429", "O -2.212 -0.278 0.568", "O -1.840 -1.179 -2.014", "H 3.203 1.568 -2.356", "H -0.356 1.948 -0.971", "H -0.176 -1.026 -1.995", "H -2.104 -2.109 -2.087", "H 1.007 -2.262 -0.734", "H 0.100 1.730 3.262", "H -2.078 -0.913 -1.094", "H 1.813 -3.185 0.232", "H 0.343 -1.887 1.105", "H -1.856 3.085 0.485", "H -2.055 0.702 0.523", "H -3.047 -0.401 1.044", "H -0.887 -0.846 1.311", "H -0.734 2.246 1.219"], "saddle 2": ["O -2.310 0.063 2.021", "Si -1.078 -0.969 1.718", "O -1.585 -2.524 1.703", "O 0.066 -0.949 2.871", "O -0.449 -0.539 0.252", "Ga -0.290 1.251 -0.483", "O -0.450 1.375 -2.325", "O 0.438 2.471 0.717", "O 1.816 1.049 2.532", "F -2.118 1.657 -0.062", "O 0.441 -0.855 -3.460", "O 0.378 -2.217 -1.271", "O 1.775 0.782 -0.887", "H -2.439 0.742 1.313", "H -2.393 -2.740 1.212", "H 0.734 -0.208 2.824", "H -1.365 1.580 -2.569", "H -0.270 2.964 1.157", "H 2.006 1.589 3.314", "H 1.332 1.652 1.900", "H 0.424 -1.746 -2.177", "H -0.181 -1.164 -4.135", "H 0.064 0.007 -3.112", "H 1.285 -2.479 -1.041", "H -0.012 -1.391 -0.481", "H 1.905 0.006 -1.458", "H 2.276 0.594 -0.075"], "intermediate 2": ["O -1.185 1.499 -2.195", "Si -0.670 2.144 -0.799", "O -1.840 3.222 -0.421", "O 0.801 2.828 -0.868", "O -0.547 0.962 0.376", "Ga 1.082 -0.107 1.056", "O 2.160 1.382 0.810", "O 0.804 -1.430 -0.223", "O 2.709 -1.264 1.858", "F 0.277 -0.331 2.678", "O 0.082 -0.783 -2.737", "O -2.709 -0.309 0.856", "O -1.603 -2.642 0.111", "H -0.746 0.646 -2.474", "H -1.686 3.829 0.317", "H 1.479 2.380 -0.276", "H 3.101 1.162 0.747", "H 1.488 -2.116 -0.191", "H 3.026 -0.947 2.721", "H 3.498 -1.304 1.292", "H -2.930 -0.340 1.800", "H -0.518 -1.484 -3.036", "H 0.372 -1.060 -1.826", "H -2.412 -1.229 0.617", "H -1.422 0.476 0.611", "H -1.905 -2.938 -0.762", "H -0.706 -2.245 -0.044"], "saddle 3": ["O -0.764 2.833 -1.206", "Si 0.242 1.679 -1.756", "O 1.513 2.474 -2.420", "O -0.370 0.703 -2.909", "O 0.644 0.793 -0.423", "Ga -0.875 0.241 1.563", "O -1.054 -1.318 0.574", "O 0.892 0.515 2.337", "O -1.611 1.849 1.066", "F -1.719 -0.207 3.140", "O -2.048 -1.134 -1.930", "O 2.391 -1.553 2.170", "O 1.403 -1.813 -0.342", "H -1.199 2.578 -0.341", "H 2.072 1.998 -3.051", "H -1.024 0.015 -2.602", "H -1.510 -1.998 1.092", "H 1.486 -0.328 2.337", "H -2.483 1.990 1.465", "H 1.093 -0.077 -0.557", "H 0.448 -1.851 -0.069", "H -1.747 -1.207 -0.985", "H -2.960 -0.809 -1.883", "H 2.124 -2.291 2.739", "H 2.154 -1.826 1.248", "H 1.387 1.177 1.821", "H 1.514 -2.434 -1.077"], "the products' complex": ["O 1.603 0.622 -3.307", "Si 1.301 0.302 -1.730", "O 0.803 -1.224 -1.516", "O 0.197 1.425 -1.302", "O 2.678 0.440 -0.822", "Ga -1.296 -0.362 1.502", "O -1.029 -1.742 0.277", "O 0.310 -0.989 2.649", "O -0.487 1.291 1.194", "F -2.359 -0.610 2.974", "O -2.458 1.102 -1.950", "O -3.009 0.241 0.483", "O 2.714 -0.882 1.596", "H 2.259 0.085 -3.776", "H 0.102 -1.432 -0.819", "H -0.054 1.440 -0.317", "H -1.835 -1.917 -0.232", "H 1.222 -0.949 2.222", "H 0.299 1.418 1.746", "H 3.159 1.282 -0.829", "H 2.747 -0.379 0.749", "H -2.562 0.399 -2.610", "H -1.484 1.234 -1.862", "H -2.840 0.571 -0.453", "H -3.512 0.938 0.934", "H 0.210 -1.886 3.005", "H 3.320 -0.419 2.194"]}, "run_times": ["search by a learned potential (OrbMol-v2) plus a model of solvation (27 atoms): 647 s on 32 vCPUs (AMD EPYC).", "convergence of saddles, with the descents to their ends, by B3LYP-D4 in C-PCM water, in PySCF, 9 runs (27 atoms): 525 to 3,439 s each on 16 vCPUs (AMD EPYC, Intel Xeon).", "relaxation of the lowest candidates by B3LYP-D4 in C-PCM water, in PySCF, 6 runs (27 atoms): 243 to 538 s each on 16 vCPUs (AMD EPYC, Intel Xeon).", "search by a learned potential (OrbMol-v2) plus a model of solvation, 5 runs (11 to 27 atoms): 125 to 2,482 s each on 16 vCPUs (AMD EPYC, Intel Xeon).", "vibrations by B3LYP-D4 in C-PCM water, in PySCF, 9 runs (27 atoms): 516 to 704 s each on 32 vCPUs (AMD EPYC, Intel Xeon).", "def2-TZVPD single points in PySCF, in four functionals in SMD water, and in ωB97M-V also in C-PCM and a vacuum, 13 runs (27 atoms): 582 to 915 s each on 8 vCPUs (AMD EPYC, Intel Xeon).", "relaxation of the lowest candidates by B3LYP-D4 in C-PCM water, in PySCF (16 atoms): 218 s on 8 vCPUs (AMD EPYC).", "vibrations by B3LYP-D4 in C-PCM water, in PySCF (16 atoms): 233 s on 16 vCPUs (AMD EPYC).", "relaxation of the lowest candidates by B3LYP-D4 in C-PCM water, in PySCF, 8 runs (2 to 11 atoms): 12 to 117 s each on 4 vCPUs (AMD EPYC, Intel Xeon).", "vibrations by B3LYP-D4 in C-PCM water, in PySCF, 5 runs (2 to 11 atoms): 7 to 129 s each on 4 vCPUs (AMD EPYC, Intel Xeon).", "def2-TZVPD single points in PySCF, in four functionals in SMD water, and in ωB97M-V also in C-PCM and a vacuum, 6 runs (2 to 16 atoms): 11 to 348 s each on 4 vCPUs (AMD EPYC, Intel Xeon).", "search by a learned potential (OrbMol-v2) plus a model of solvation, 3 runs (2 to 9 atoms): 11 to 208 s each on 4 vCPUs (AMD EPYC)."]}